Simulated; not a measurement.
{"formula": "ZnO", "crystal": "ZnO", "space_group": "P6_3mc", "property": "how much a point defect lowers the lattice thermal conductivity", "of": {"defect": "S on O's site", "site": "2b (0.3333, 0.6667, 0.3793)", "charge": 0, "unpaired_electrons": 0, "guest's_distance_from_that_site_in_r²SCAN_Å": 0.03, "masses_amu": {"S": 32.1, "O": 16.0}, "1e20_per_cm3_as_percent_of_the_atoms": 0.12}, "series": ["Defects on O's site in ZnO, at a charge of 0, as scatterers of heat", "S on O's site in ZnO, at each charge, as a scatterer of heat", "S on O's site in different crystals, at a charge of 0, as a scatterer of heat"], "method": {"programs": "VASP 6.6.1 for the forces, phono3py 4.13 for three-phonon scattering and the Boltzmann equation, FourPhonon 1.3 for four-phonon scattering, and our own scripts for the sum over the three lowest branches, isotope scattering (by Tamura's formula), relaxations, force constants and T-matrix", "steps": ["The defect's spin and starting structure were taken from a separate search of ours in VASP, among several structures.", "It was relaxed in r²SCAN in supercells of 72 and 192 sites, and from r²SCAN's structure in HSE06 and in PBEsol in 72, each at that method's own lattice constants. Since one k-point can distort a defect in the small supercell, r²SCAN relaxed it there with 3 symmetric ones, and the force that one alone then leaves was taken out of the other two methods' relaxations. Its distances and stretching constants are given for the large supercell in r²SCAN, and for the small one in the other two.", "In each of those, force constants were calculated for the guest and its first neighbours, and for any far-moved or spin-bearing atoms and their neighbours, by moves of ±0.02 Å, with symmetry used for equivalent atoms. In r²SCAN's small supercell that was done for the nearest 18 atoms, out to about the second neighbours, and every method takes the outer ones' part from there. HSE06 and PBEsol take the change from the small supercell to the large one from r²SCAN. Further out, to about 9 Å, the change in the force constants comes from the defect's strain and the pure crystal's third-order constants.", "Each phonon's rate of scattering is the T-matrix's, which holds to all orders for one defect in an endless crystal (after Mingo and others, 2010). It's averaged over the defect's orientations, multiplied by the concentration, and added to the phonon's other rates. A rate that is given for a frequency is a weighted mean over the phonons within about 12% of it, each scaled to it as the fourth power (or within about 20% and as the square, for the pure crystal's). So near a sharp resonance it can be far from the rate at that very frequency. Mass and bonds interfere, so their separate parts don't add up to the whole. A resonance here is a frequency at which one scattering channel's phase shift rises through an odd multiple of π/2, where that channel scatters as strongly as it can. It may be sharp or very broad, and is counted only if the shift goes on by at least 0.1π before it falls back. The shifts are found with the crystal's spectrum smoothed over about 0.2% of its highest frequency, so a resonance that needs a sharper feature of that spectrum, such as a flat band's edge, isn't counted. In 200 tests on coarser grids of frequencies and wavevectors, 96% gave the same result within 3%. In the others the lowest resonance moved by up to 60%, or was found on only one grid.", "The pure crystal was relaxed in each method, at 0 K and with no thermal expansion. HSE06's was relaxed in r²SCAN with the hybrid's change in the forces and stress added, as found in a supercell of 72 atoms.", "Its harmonic force constants come from moving each atom by ±0.02 Å, in r²SCAN in a supercell of 192 atoms. HSE06's and PBEsol's are those, plus the method's own difference from r²SCAN in 72 atoms. Each supercell has one k-point, away from Γ, and a cutoff of 420 eV. The dipoles' long-range part has VASP's Born charges in PBEsol, and the electronic permittivity in r²SCAN from our DFT code. It's multiplied by 1.09 in HSE06 and 0.88 in PBEsol, as fitted to their distant force constants.", "Its third- and fourth-order constants were fitted to the forces in small, randomly shaken supercells, in r²SCAN and in PBEsol. HSE06 has no fit of its own. It takes r²SCAN's, with the third order multiplied by 0.94, the ratio of the two methods' cubic forces in one shaken supercell.", "The conductivity is the lattice's alone, with three-phonon, four-phonon and natural isotope scattering, and is a mean over directions unless one is named. Relaxation times were summed over a mesh of 10,625 wavevectors, except in the three lowest branches, which our own script summed over 6,000 distinct ones that crowd towards Γ. There the three- and four-phonon rates are interpolated, with the three-phonon ones near Γ calculated on meshes two and four times as fine. For longer waves than were calculated, both are taken to fall as the square of the frequency. What the full solution of the Boltzmann equation adds to the relaxation times' result was taken from a mesh of 2,025 wavevectors, and the tunnelling between branches was added."], "known_error": "This method missed our pass mark against measurements at 300 K. For 11 impurities that give few free carriers, r²SCAN's added thermal resistivity is typically off by a factor of 1.6, either way, where the mark was 1.5. The worst three are off by 2.5 to 3, and the conductivity itself typically by 22%. Of 21 pairs of their samples that differ clearly, 15 are in the right order. A twelfth impurity gave no result. No oxide is in that check. The change in the force constants is cut off beyond the nearest atoms, in every method alike. Against r²SCAN's own forces for a frozen sound wave, on ten dopants, that put the bonds' part of the scattering off by about 10% in the middle of the acoustic band, and by a typical factor of 1.5 (2.7 at worst) at the lowest frequencies tested, either way. Against published calculations of 12 defects, r²SCAN's added resistivity is within 40% for nine. For three shallow dopants it's about two to four times smaller than theirs, which we haven't explained."}, "results": {"r²SCAN": {"mean_conductivity_at_300_K_W_per_m_K": {"pure": 45.6, "1e17 per cm³": 45.6, "1e18 per cm³": 45.5, "1e19 per cm³": 44.3, "1e20 per cm³": 36.9, "1e21 per cm³": 20.3}, "defects_per_cm3_that_lower_it_by": {"a tenth": 4.1e+19, "half": 7.1e+20}, "with_1e20_defects_per_cm3": {"fall_at_300_K_percent": 19, "added_thermal_resistivity_at_300_K_m_K_per_kW": 5.2, "conductivity_at_300_K_with_part_of_the_scattering_W_per_m_K": {"the change of mass alone": 45.1, "the change of the bonds alone": 38.6}, "other_conductivities_W_per_m_K": {"across c, at 300 K": {"pure": 44.1, "with_defects": 35.6}, "along c, at 300 K": {"pure": 48.6, "with_defects": 39.5}, "at 200 K": {"pure": 77.9, "with_defects": 56.9}, "at 400 K": {"pure": 31.5, "with_defects": 27.0}, "at 600 K": {"pure": 18.9, "with_defects": 17.1}, "with boundaries that limit free paths to 20 nm, at 300 K": {"pure": 11.0, "with_defects": 9.94}, "with boundaries that limit free paths to 100 nm, at 300 K": {"pure": 22.2, "with_defects": 18.5}, "with boundaries that limit free paths to 1000 nm, at 300 K": {"pure": 36.3, "with_defects": 29.0}}, "below_which_half_of_the_heat_is_carried_by_relaxation_times_at_300_K": {"frequency_THz": {"pure": 2.4}, "free_path_nm": {"pure": 98}}, "mean_scattering_rates_of_phonons_at_300_K_per_ns": {"1.5 THz": {"by_the_defects": 1.3, "by_their_mass_alone": 0.051, "by_their_bonds_alone": 0.93, "in_the_pure_crystal": 14}, "2 THz": {"by_the_defects": 8.7, "by_their_mass_alone": 0.17, "by_their_bonds_alone": 5.3, "in_the_pure_crystal": 22}, "3 THz": {"by_the_defects": 34, "by_their_mass_alone": 1.3, "by_their_bonds_alone": 32, "in_the_pure_crystal": 72}, "4 THz": {"by_the_defects": 27, "by_their_mass_alone": 0.98, "by_their_bonds_alone": 25, "in_the_pure_crystal": 120}}}, "lowest_resonance": {"frequency_THz": 2.7}, "the_guest's_neighbours": [{"to": "3 Zn", "distance_Å": 2.23, "stretching_constant_eV_per_Å2": 7.1}, {"to": "1 Zn", "distance_Å": 2.25, "stretching_constant_eV_per_Å2": 6.4}], "O's_neighbours_in_the_pure_crystal": [{"to": "3 Zn", "distance_Å": 1.97, "stretching_constant_eV_per_Å2": 6.0}, {"to": "1 Zn", "distance_Å": 1.98, "stretching_constant_eV_per_Å2": 5.6}], "principal_stiffnesses_against_moving_that_atom_alone_eV_per_Å2": {"S": [13.3, 13.7, 13.7], "O in the pure crystal": [12.5, 13.2, 13.2]}}, "HSE06": {"mean_conductivity_at_300_K_W_per_m_K": {"pure": 51.5, "1e17 per cm³": 51.5, "1e18 per cm³": 51.4, "1e19 per cm³": 50.0, "1e20 per cm³": 41.6, "1e21 per cm³": 23.5}, "defects_per_cm3_that_lower_it_by": {"a tenth": 4e+19, "half": 7.5e+20}, "with_1e20_defects_per_cm3": {"fall_at_300_K_percent": 19, "added_thermal_resistivity_at_300_K_m_K_per_kW": 4.6, "conductivity_at_300_K_with_part_of_the_scattering_W_per_m_K": {"the change of mass alone": 51.0, "the change of the bonds alone": 43.6}, "other_conductivities_W_per_m_K": {"across c, at 300 K": {"pure": 50.4, "with_defects": 40.7}, "along c, at 300 K": {"pure": 53.7, "with_defects": 43.4}, "at 200 K": {"pure": 88.8, "with_defects": 65.1}, "at 400 K": {"pure": 35.4, "with_defects": 30.2}, "at 600 K": {"pure": 21.1, "with_defects": 19.0}, "with boundaries that limit free paths to 20 nm, at 300 K": {"pure": 11.0, "with_defects": 9.88}, "with boundaries that limit free paths to 100 nm, at 300 K": {"pure": 22.6, "with_defects": 18.8}, "with boundaries that limit free paths to 1000 nm, at 300 K": {"pure": 39.1, "with_defects": 31.0}}, "below_which_half_of_the_heat_is_carried_by_relaxation_times_at_300_K": {"frequency_THz": {"pure": 2.3}, "free_path_nm": {"pure": 140}}, "mean_scattering_rates_of_phonons_at_300_K_per_ns": {"1.5 THz": {"by_the_defects": 0.99, "by_their_mass_alone": 0.045, "by_their_bonds_alone": 0.69, "in_the_pure_crystal": 11}, "2 THz": {"by_the_defects": 6.2, "by_their_mass_alone": 0.14, "by_their_bonds_alone": 3.8, "in_the_pure_crystal": 18}, "3 THz": {"by_the_defects": 43, "by_their_mass_alone": 1.2, "by_their_bonds_alone": 39, "in_the_pure_crystal": 66}, "4 THz": {"by_the_defects": 31, "by_their_mass_alone": 0.97, "by_their_bonds_alone": 29, "in_the_pure_crystal": 130}}}, "lowest_resonance": {"frequency_THz": 2.8}, "the_guest's_neighbours": [{"to": "3 Zn", "distance_Å": 2.23, "stretching_constant_eV_per_Å2": 7.5}, {"to": "1 Zn", "distance_Å": 2.26, "stretching_constant_eV_per_Å2": 6.4}], "O's_neighbours_in_the_pure_crystal": [{"to": "3 Zn", "distance_Å": 1.98, "stretching_constant_eV_per_Å2": 5.6}, {"to": "1 Zn", "distance_Å": 1.99, "stretching_constant_eV_per_Å2": 5.2}], "principal_stiffnesses_against_moving_that_atom_alone_eV_per_Å2": {"S": [13.1, 13.6, 13.6], "O in the pure crystal": [12.5, 13.2, 13.2]}}, "PBEsol": {"mean_conductivity_at_300_K_W_per_m_K": {"pure": 44.0, "1e17 per cm³": 43.9, "1e18 per cm³": 43.8, "1e19 per cm³": 42.6, "1e20 per cm³": 35.4, "1e21 per cm³": 19.8}, "defects_per_cm3_that_lower_it_by": {"a tenth": 4e+19, "half": 7.3e+20}, "with_1e20_defects_per_cm3": {"fall_at_300_K_percent": 19, "added_thermal_resistivity_at_300_K_m_K_per_kW": 5.5, "conductivity_at_300_K_with_part_of_the_scattering_W_per_m_K": {"the change of mass alone": 43.5, "the change of the bonds alone": 37.1}, "other_conductivities_W_per_m_K": {"across c, at 300 K": {"pure": 42.8, "with_defects": 34.3}, "along c, at 300 K": {"pure": 46.3, "with_defects": 37.6}, "at 200 K": {"pure": 75.2, "with_defects": 54.7}, "at 400 K": {"pure": 30.4, "with_defects": 25.9}, "at 600 K": {"pure": 17.9, "with_defects": 16.2}, "with boundaries that limit free paths to 20 nm, at 300 K": {"pure": 10.4, "with_defects": 9.3}, "with boundaries that limit free paths to 100 nm, at 300 K": {"pure": 20.8, "with_defects": 17.3}, "with boundaries that limit free paths to 1000 nm, at 300 K": {"pure": 34.5, "with_defects": 27.5}}, "below_which_half_of_the_heat_is_carried_by_relaxation_times_at_300_K": {"frequency_THz": {"pure": 2.2}, "free_path_nm": {"pure": 110}}, "mean_scattering_rates_of_phonons_at_300_K_per_ns": {"1.5 THz": {"by_the_defects": 1.6, "by_their_mass_alone": 0.055, "by_their_bonds_alone": 1.1, "in_the_pure_crystal": 13}, "2 THz": {"by_the_defects": 12, "by_their_mass_alone": 0.19, "by_their_bonds_alone": 6.9, "in_the_pure_crystal": 22}, "3 THz": {"by_the_defects": 32, "by_their_mass_alone": 1.3, "by_their_bonds_alone": 29, "in_the_pure_crystal": 77}, "4 THz": {"by_the_defects": 26, "by_their_mass_alone": 0.88, "by_their_bonds_alone": 24, "in_the_pure_crystal": 120}}}, "lowest_resonance": {"frequency_THz": 2.5}, "the_guest's_neighbours": [{"to": "3 Zn", "distance_Å": 2.22, "stretching_constant_eV_per_Å2": 7.4}, {"to": "1 Zn", "distance_Å": 2.24, "stretching_constant_eV_per_Å2": 6.6}], "O's_neighbours_in_the_pure_crystal": [{"to": "4 Zn", "distance_Å": 1.97, "stretching_constant_eV_per_Å2": 5.6}], "principal_stiffnesses_against_moving_that_atom_alone_eV_per_Å2": {"S": [12.8, 13.1, 13.1], "O in the pure crystal": [12.1, 12.6, 12.6]}}}, "agreement": "At 300 K, 1e20 of these defects per cm³ lower the mean conductivity by 19% in r²SCAN, 19% in HSE06 and 19% in PBEsol. So the methods agree closely on the added resistivity, whose largest value is 1.18 times the smallest. Beside that of the O that it replaces, the guest's mean stiffness is 4% higher in r²SCAN, 3% higher in HSE06 and 5% higher in PBEsol. In every method the change of the bonds alone scatters more than that of mass. The lowest resonance is at 2.7 THz in r²SCAN, 2.8 THz in HSE06 and 2.5 THz in PBEsol.", "structure": {"host": {"cell_in_Å": {"r²SCAN": {"a": 3.241, "c": 5.22}, "HSE06": {"a": 3.255, "c": 5.244}, "PBEsol": {"a": 3.236, "c": 5.225}}, "sites_in_r²SCAN": [["Zn", "2b", 0.3333, 0.6667, -0.0003], ["O", "2b", 0.3333, 0.6667, 0.3793]], "starting_structure": "a measured one from the Crystallography Open Database"}, "the_guest's_place_in_r²SCAN_as_fractions_of_the_cell": [0.333, 0.666, 0.374], "nearby_atoms_in_r²SCAN_in_Å_from_the_guest_with_x_along_a_and_y_in_the_plane_of_a_and_b": [["S", 0.0, 0.0, 0.0], ["Zn", 1.82, -1.05, 0.75], ["Zn", 0.0, 2.11, 0.75], ["Zn", -1.82, -1.05, 0.75], ["Zn", 0.0, 0.0, -2.25], ["Zn", 0.0, 0.0, 3.22], ["O", 1.66, -0.96, -2.68], ["O", 0.0, 1.92, -2.68], ["O", -1.66, -0.96, -2.68], ["O", -1.65, 2.87, 0.02], ["O", 1.66, -2.87, 0.02], ["O", 3.31, 0.0, 0.02], ["O", 1.65, 2.87, 0.02], ["O", -3.31, 0.0, 0.02], ["O", -1.66, -2.87, 0.02], ["O", 1.66, -0.96, 2.71], ["O", 0.0, 1.92, 2.71], ["O", -1.66, -0.96, 2.71]]}, "notes": {"on all the methods": ["These values are for this defect alone, spread at random, with no clusters or precipitates. The higher concentrations may be far more than the crystal can dissolve.", "Spin–orbit coupling is left out.", "In r²SCAN, the added resistivity at 1e20 per cm³ changes by 3.6% without the finest mesh of wavevectors, by relaxation times, and by 7.4% if the second neighbours' own force constants come from the strain alone.", "The pure crystal's own force constants and scattering rates were calculated once beforehand, in 715 core-hours, which the runs below leave out."]}, "run_times": ["r²SCAN relaxation in VASP, 3 runs (72 to 192 atoms): 809 to 2,368 s each on 32 vCPUs (AMD EPYC, Intel Xeon).", "r²SCAN relaxation in VASP (72 atoms): 226 s on 16 vCPUs (AMD EPYC).", "r²SCAN force constants in VASP, 2 runs (72 atoms): 3,033 to 3,182 s each on 16 vCPUs (AMD EPYC).", "the change in the force constants, and the supercell's stability, 8 runs: 1 to 2 s each on 4 vCPUs (AMD EPYC, Intel Xeon).", "r²SCAN force constants in VASP, 3 runs (192 atoms): 3,770 to 6,430 s each on 32 vCPUs (AMD EPYC).", "the T-matrix, and the Boltzmann equation in phono3py, 3 runs: 188 to 241 s each on 16 vCPUs (AMD EPYC, Intel Xeon).", "the scattering's phase shifts, for any resonances, 3 runs: 65 to 95 s each on 16 vCPUs (Intel Xeon).", "HSE06 relaxation in VASP (72 atoms): 554 s on 32 vCPUs (AMD EPYC).", "HSE06 force constants in VASP, 3 runs (72 atoms): 1,229 to 1,648 s each on 32 vCPUs (AMD EPYC).", "PBEsol relaxation in VASP (72 atoms): 206 s on 16 vCPUs (Intel Xeon).", "PBEsol force constants in VASP (72 atoms): 787 s on 16 vCPUs (AMD EPYC)."]}